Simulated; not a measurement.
{"formula": "CaGaGe", "space_group": "Pnma", "property": "relaxed structure and formation energy", "method": {"name": "r²SCAN", "program": "dft", "known_error": "On alloys and other crystals with few anions or none in our tests, it missed measured formation enthalpies by 0.05 eV per atom and volumes by 1.5% on average. Its competing phases and elements may have used any of our builds. Put on one zero, their energies agreed within 0.13 meV per atom in nine of ten, but about one magnetic run in fifty ended in another state."}, "notes": ["A learned potential took the relaxation's first steps, and DFT finished it. No distortion of lower symmetry was looked for, except any that an order of spins or orbitals brings, so the crystal may be unstable against one.", "The hull is built from a list of measured and predicted phases of these elements, in the same method. Most of those were relaxed by a learned potential and then loosely by DFT, which in a few left the potential's cell as it was.", "The states at the Fermi level are averaged over about 0.1 eV.", "The formation energy is relative to fcc Ca, α-Ga and diamond Ge."], "caution": "Some of these results are doubtful; see the notes after them.", "values": {"formation_energy_eV_per_atom": -0.538, "energy_above_hull_meV_per_atom": 81, "cohesive_energy_eV_per_atom": 3.47, "band_gap_eV": 0.0, "states_at_fermi_level_per_eV_per_atom": 0.27, "unenhanced_sommerfeld_coefficient_mJ_per_K2_per_mol_of_atoms": 0.64, "density_g_per_cm3": 4.67, "volume_Å3_per_atom": 21.64, "magnetic_order": "none", "dimensions_of_bonding": 3, "is_polar": false, "nearest_neighbours_Å": {"Ga–Ge": 2.59, "Ca–Ge": 3.06}, "neighbours": {"Ca": "5 Ge (2 at 3.06, 1 at 3.08 and 2 at 3.21 Å), 6 Ga at 3.18 to 3.58 Å and 2 Ca at 3.71 Å", "Ga": "4 Ge (2 at 2.59, 1 at 2.66 and 1 at 3.07 Å), 6 Ca at 3.18 to 3.58 Å and 2 Ga at 3.29 Å", "Ge": "4 Ga (2 at 2.59, 1 at 2.66 and 1 at 3.07 Å) and 5 Ca (2 at 3.06, 1 at 3.08 and 2 at 3.21 Å)"}, "lowest_mixture_of_other_formulas": [{"formula": "Ca3Ga4Ge2", "space_group": "C2/m", "share_of_atoms": 0.75, "formation_energy_eV_per_atom": -0.609, "structure_is_from": "Alexandria"}, {"formula": "CaGe2", "space_group": "R-3m", "share_of_atoms": 0.25, "formation_energy_eV_per_atom": -0.56, "structure_is_from": "the Materials Project"}], "energy_above_that_mixture_meV_per_atom": 59}, "measured": ["Measured on CaGaGe (P63/mmc): volume 22.31 Å³/atom (diffraction)."], "structure": {"cell": {"a": 7.079, "b": 4.15, "c": 8.838}, "sites": [["Ca", "4c", 0.0154, 0.25, 0.1873], ["Ga", "4c", 0.1536, 0.25, 0.5763], ["Ge", "4c", 0.2778, 0.25, 0.9093]], "relaxed_in": "r²SCAN", "before_relaxation": {"source": "a calculated one from the Open Quantum Materials Database", "space_group": "Pnma", "cell": {"a": 7.105, "b": 4.251, "c": 8.703}, "sites": [["Ca", "4c", 0.0129, 0.25, 0.1851], ["Ga", "4c", 0.1591, 0.25, 0.5803], ["Ge", "4c", 0.2805, 0.25, 0.9039]]}}, "notes_on_the_results": {"notes": ["The crystal lies 81 meV per atom above another structure of this formula, a measured one (COD 1539877) in space group P6_3/mmc. That structure has a formation energy of −0.619 eV per atom and 22.2 Å³ per atom, and is listed with 12 atoms in its primitive cell. On its own mesh of k-points, that structure's gap is zero in r²SCAN.", "No moments survive from a start with parallel spins.", "Its electrons could fill whole bands, but these overlap the next by at least 1.25 eV."]}, "run_times": {"relaxation_and_ground_state": ["The learned potential PET-MAD, first guess at the structure, which DFT may not use (12 atoms): 15 s on 4 vCPUs (AMD EPYC).", "r²SCAN single point, 4 runs (12 atoms): from 19 s (120 k-points, light settings) to 32 s (320 k-points) on 4 vCPUs (Intel Xeon), summing to 97 s.", "r²SCAN relaxation (12 atoms, 144 k-points, 6 steps): 15 s on 16 vCPUs (Intel Xeon).", "r²SCAN single point with band energies (12 atoms, 168 k-points, bands at 186 k-points): 7 s on 16 vCPUs (AMD EPYC).", "Together these used 13 vCPU-minutes."]}}